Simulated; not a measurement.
{"formula": "SrBi6V4O20", "space_group": "P-1", "property": "spin–orbit splittings at the band edges", "method": {"name": "r²SCAN with spin–orbit coupling", "program": "dft", "known_error": "In our tests on 11 semiconductors with no atom heavier than tellurium, r²SCAN's split-off energies were typically 5% under the measured ones (in Carrier and Wei, arXiv:cond-mat/0403409), while its gaps are usually too narrow, and its spin splittings have had only one test against measurement (Sakano et al., arXiv:1205.3005)."}, "notes": ["The bands, and so the gap, were made self-consistent with spin–orbit coupling, with no atom moved.", "The crystal has an inversion, which with time reversal keeps every level twofold, so no band's spins are split.", "Coordinates of k are in the reciprocal axes of the conventional cell.", "The remaining notes are on the crystal's structure and ground state.", "With spin–orbit coupling a gap in r²SCAN is usually too narrow, so it needn't be nearer the real one than the gap without."], "caution": "The crystal's structure or ground state is in some doubt; see the notes after the results.", "values": {"r²SCAN_gap_without_the_coupling_eV": 3.16, "r²SCAN_gap_with_the_coupling_eV": 2.98, "valence_top_at": "zone-boundary point k = (0, 0.5, 0)", "conduction_bottom_at": "near k = (0.04, 0.17, −0.54)", "valence_spin_splitting_meV": 0, "valence_spin_splitting_coefficient_α_eV_Å": 0, "conduction_spin_splitting_meV": 0, "conduction_spin_splitting_coefficient_α_eV_Å": 0}, "structure": {"cell": {"a": 7.149, "b": 7.95, "c": 9.384, "alpha": 106.65, "beta": 93.75, "gamma": 112.68}, "sites": [["Sr", "1a", 0, 0, 0], ["Bi", "2i", 0.2008, 0.7104, 0.6705], ["Bi", "2i", 0.3438, 0.1264, 0.519], ["Bi", "2i", 0.4235, 0.7913, 0.0713], ["V", "2i", 0.0533, 0.275, 0.7596], ["V", "2i", 0.3446, 0.3945, 0.2607], ["O", "2i", 0.0529, 0.791, 0.4258], ["O", "2i", 0.1059, 0.2439, 0.2741], ["O", "2i", 0.1296, 0.8314, 0.1447], ["O", "2i", 0.1692, 0.5254, 0.837], ["O", "2i", 0.2318, 0.1804, 0.7575], ["O", "2i", 0.3345, 0.9097, 0.8959], ["O", "2i", 0.3541, 0.3048, 0.0751], ["O", "2i", 0.3745, 0.6313, 0.3143], ["O", "2i", 0.4453, 0.9636, 0.6281], ["O", "2i", 0.4691, 0.6257, 0.6305]], "relaxed_in": "r²SCAN", "starting_structure": "a calculated one from the Materials Project"}, "ground_state": {"method": "r²SCAN", "program": "dft", "energy_above_hull_meV_per_atom": 0, "magnetic_order": "none"}, "notes_on_the_results": {"notes": ["Without the coupling, neither edge is a threefold level that lies clear of the other bands, so no split-off energy is given.", "The remaining notes are on the crystal's structure and ground state.", "The ground state's band edges weren't searched for again with spin–orbit coupling, so its gap with that may be too wide.", "Without spin–orbit coupling, a wide gap in r²SCAN of an oxide of Bi is typically within about 10% of the measured edge of absorption."]}, "run_times": {"this_property": ["r²SCAN+SOC single point with band energies (31 atoms, 24 k-points, with a search for the band edges over many further k-points): 41 s on 16 vCPUs (AMD EPYC)."]}}